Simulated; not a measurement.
{"formula": "MnCo3", "space_group": "Pmmn", "property": "relaxed structure and formation energy", "method": {"name": "r²SCAN", "program": "dft", "known_error": "On magnetic metals in our tests, it missed measured formation enthalpies by 0.08 eV per atom and volumes by 2% on average. Its competing phases and elements may have used one too. Put on one zero, their energies agreed within 0.13 meV per atom in nine of ten, but about one magnetic run in fifty ended in another state."}, "notes": ["A learned potential took the relaxation's first steps, and DFT finished it. No distortion of lower symmetry was looked for, except any that an order of spins or orbitals brings, so the crystal may be unstable against one.", "The hull is built from a list of measured and predicted phases of these elements, in the same method. Most of those were relaxed by a learned potential and then loosely by DFT, which in a few left the potential's cell as it was.", "In our tests the cohesive energies of 22 transition metals missed by 0.4 eV per atom on average, and a compound carries its elements' errors in proportion.", "The states at the Fermi level are averaged over about 0.1 eV.", "A label such as Co1 counts that element's sites, in the structure's order.", "The formation energy is relative to antiferromagnetic δ-Mn (lower in r²SCAN than its usual form) and ferromagnetic fcc Co (lower in r²SCAN than its usual form).", "r²SCAN puts the magnetic metals Cr, Fe and Co too low in energy beside many of their compounds, so one that has been made can seem unstable, most of all where that element is among its competing phases. In our tests, the formation energies of CoSb, Co₂P, Zr₂Co, HfCo₂, FeGe, FeSi and Cr₃Si lay about 0.1 to 0.2 eV per atom above measured ones, but those of Pt's alloys with Cr or Fe (CrPt₃, FePt, FePt₃ and Fe₃Pt) lay about as far below.", "r²SCAN can give a metal moments that are too large, or that the real one lacks, and can choose the wrong order."], "structure": {"origin_choice": 2, "cell": {"a": 4.146, "b": 4.825, "c": 4.653}, "sites": [["Mn", "2a", 0.25, 0.25, 0.1247], ["Co", "2b", 0.25, 0.75, 0.1571], ["Co", "4e", 0.25, -0.011, 0.6332]], "relaxed_in": "r²SCAN", "before_relaxation": {"source": "a calculated one from the Alexandria database", "space_group": "Pmmn", "origin_choice": 2, "cell": {"a": 4.003, "b": 4.972, "c": 4.335}, "sites": [["Mn", "2a", 0.25, 0.25, 0.1623], ["Co", "2b", 0.25, 0.75, 0.1698], ["Co", "4e", 0.25, 0.0007, 0.6654]]}}, "values": {"formation_energy_eV_per_atom": 0.068, "energy_above_hull_meV_per_atom": 181, "cohesive_energy_eV_per_atom": 4.28, "band_gap_eV": 0.0, "states_at_fermi_level_per_eV_per_atom": 0.86, "unenhanced_sommerfeld_coefficient_mJ_per_K2_per_mol_of_atoms": 2.03, "density_g_per_cm3": 8.27, "volume_Å3_per_atom": 11.64, "magnetic_order": "ferromagnetic", "kind_of_order_is_decided_in_this_method": true, "net_moment_μB_per_formula_unit": 8.92, "dimensions_of_bonding": 3, "is_polar": false, "nearest_neighbours_Å": {"Co–Co": 2.31, "Mn–Co": 2.42}, "neighbours": {"Mn": "12 Co at 2.42 to 2.68 Å [anticuboctahedron]", "Co1": "4 Mn (2 at 2.42 and 2 at 2.45 Å) and 8 Co (2 at 2.50, 4 at 2.61 and 2 at 2.70 Å) [anticuboctahedron]", "Co2": "8 Co at 2.31 to 2.70 Å and 4 Mn (1 at 2.61, 2 at 2.63 and 1 at 2.68 Å) [anticuboctahedron]"}, "shortest_distances_of_other_pairs_Å": {"Mn–Mn": 3.39}, "lowest_mixture_of_other_formulas": [{"formula": "MnCo2", "space_group": "Cmmm", "share_of_atoms": 0.75, "formation_energy_eV_per_atom": -0.151, "structure_is_from": "our own calculations"}, {"formula": "Co", "share_of_atoms": 0.25}], "energy_above_that_mixture_meV_per_atom": 181}, "measured": ["Measured on Co0.75Mn0.25 (alloy, Fm-3m): saturation moment per atom 0.5 μB (magnetisation)."], "notes_on_the_results": {"notes": ["Another structure of this formula, one from the Materials Project in space group Pm-3m, lies 39 meV per atom below the crystal. That structure has a formation energy of 0.028 eV per atom and 11.7 Å³ per atom, and is listed with 4 atoms in its primitive cell. On its own mesh of k-points, that structure's gap is zero in r²SCAN."]}, "run_times": {"relaxation_and_ground_state": ["The learned potential PET-OMat, first guess at the structure, which DFT may not use (8 atoms): 8 s on 4 vCPUs (AMD EPYC).", "r²SCAN single point, 14 runs (8 atoms, spin-polarised): from 7 s (120 k-points) to 38 s (490 k-points, light settings) on 4 vCPUs, summing to 5.2 min.", "r²SCAN single point, 18 runs (spin-polarised): from 8 s (16 atoms, 252 k-points, light settings) to 17 s (16 atoms, 256 k-points, light settings) on 16 vCPUs, summing to 3.9 min.", "r²SCAN relaxation, 6 runs (spin-polarised): from 9 s (8 atoms, 420 k-points, 5 steps) to 25 s (16 atoms, 210 k-points, 6 steps) on 16 vCPUs (AMD EPYC), summing to 1.7 min.", "r²SCAN single point, with its SCF unconverged, 4 runs (8 atoms, spin-polarised, light settings): from 3.3 min (490 k-points) to 3.9 min (504 k-points) on 4 vCPUs, summing to 15 min.", "r²SCAN single point, 5 runs (spin-polarised, light settings): from 74 s (8 atoms, 504 k-points) to 2.5 min (16 atoms, 252 k-points) on 16 vCPUs (AMD EPYC), summing to 8.2 min.", "r²SCAN single point with band energies (8 atoms, 972 k-points, bands at 386 k-points, spin-polarised): 31 s on 16 vCPUs (AMD EPYC).", "Together these used 5.1 vCPU-hours."]}}